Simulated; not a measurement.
{"formula": "Ti3Pd4Si4", "space_group": "Immm", "property": "Bader charges", "method": {"name": "r²SCAN, with Bader's analysis of the density", "program": "our DFT code", "known_error": "In our tests on over 100 crystals, our DFT code's and VASP's mean charges of an element differed by 0.01 e in the median, and by about 0.3 e at most, in perchlorates, where our DFT code's match a calculation with all the electrons."}, "notes": ["Sites are numbered by element in the order of the structure's list, and are given only where an element's atoms differ by 0.05 e or more.", "A Bader charge is not an oxidation state: in a salt it's usually smaller, and in an alloy it also counts how the atoms share the space.", "Our own script averages the atoms' charges, and gives any maximum of the density on a bond between two like atoms of a non-metal or metalloid to those atoms.", "Electrons between the atoms, as in an electride, count as an atom's unless the density has a maximum there."], "caution": "The crystal's structure or ground state is in some doubt; see the notes after the results.", "structure": {"cell": {"a": 3.852, "b": 6.763, "c": 12.664}, "sites": [["Ti", "2a", 0, 0, 0], ["Ti", "4j", 0.5, 0, 0.383], ["Pd", "8l", 0, 0.2961, 0.3271], ["Si", "4h", 0, 0.1796, 0.5], ["Si", "4i", 0, 0, 0.2158]], "relaxed_in": "r²SCAN", "starting_structure": "a calculated one from the Alexandria database"}, "values": {"mean_charges_e": {"Ti": 1.43, "Pd": -1.02, "Si": -0.05}, "charges_of_unlike_sites_e": {"Ti1": 1.39, "Ti2": 1.45, "Si1": -0.46, "Si2": 0.35}, "mean_basin_volumes_Å3": {"Ti": 11.0, "Pd": 18.2, "Si": 14.8}}, "ground_state": {"method": "r²SCAN", "program": "our DFT code", "energy_above_hull_meV_per_atom": 74, "magnetic_order": "antiferromagnetic", "kind_of_order_is_decided_in_this_method": false}, "notes_on_the_results": {"notes": ["The remaining notes are on the crystal's structure and ground state.", "The magnetic order is undecided, since the lowest states are too close to rank with confidence. Only some starts reach its moments, and DFT often gives such a metal moments that the real one lacks, so this one's may not be real."]}, "run_times": {"this_property": ["Our DFT code, r²SCAN single point with Bader charges (22 atoms, 384 k-points, spin-polarised): 2.1 min on 16 vCPUs (AMD EPYC)."]}}